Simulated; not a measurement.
{"formula": "GdYH2I4", "space_group": "P-6m2", "property": "magnetic ground state among collinear orders", "method": {"name": "r²SCAN+rVV10", "program": "dft", "known_error": "On compounds whose moments are Gd's in our tests, it told rightly whether a magnet has a net moment or is an antiferromagnet in 74 of 88, and gave a net moment to 14 of the 68 antiferromagnets. Its competing phases and elements may have used any of our builds. Put on one zero, their energies agreed within 0.13 meV per atom in nine of ten, but about one magnetic run in fifty ended in another state."}, "notes": ["The moments are spins alone, and a site's is that within a sphere whose radius is about 0.4 of its atom's shortest bond.", "The values with spin–orbit coupling rest on a further run, with no atom moved and the spins started along c. All the others leave it out.", "The gap of a halide in r²SCAN+rVV10 is typically 25 to 35% too narrow, by our tests.", "With spin–orbit coupling a gap in r²SCAN+rVV10 is usually too narrow, so it needn't be nearer the real one than the gap without.", "The nearest spins form triangles, whose three spins can't all be opposed. So a non-collinear order, which this search leaves out, may be lower."], "caution": "Some of these results are doubtful; see the notes after them.", "values": {"magnetic_order": "antiferromagnetic", "kind_of_order_is_decided_in_this_method": true, "net_moment_μB_per_formula_unit": 0.0, "site_moments_μB": {"Gd": [6.89, -6.89]}, "with_spin_orbit": {"sizes_of_spin_moments_μB": {"Gd": 6.86}}, "without_it_on_the_same_k_points": {"sizes_of_spin_moments_μB": {"Gd": 6.89}}, "list_of_orders": [{"order": "the ground state's order (spins opposed in 2/3 of the Gd–Gd pairs at 4.00 Å, 1/3 at 6.93 Å and all at 15.45 Å)", "energy_meV_per_magnetic_atom": -2.2}, {"order": "spins opposed in 2/3 of the Gd–Gd pairs at 4.00 Å, 2/3 at 6.93 Å and all at 15.45 Å", "energy_meV_per_magnetic_atom": -2.1}, {"order": "spins opposed in 2/3 of the Gd–Gd pairs at 4.00 Å, 2/3 at 6.93 Å and none at 15.45 Å", "energy_meV_per_magnetic_atom": -2.1}, {"order": "spins opposed in none of the Gd–Gd pairs at 4.00 Å, none at 6.93 Å and all at 15.45 Å", "energy_meV_per_magnetic_atom": 0.0}, {"order": "parallel spins", "energy_meV_per_magnetic_atom": 0}]}, "structure": {"cell": {"a": 4.003, "c": 15.452}, "sites": [["Gd", "1a", 0, 0, 0], ["Y", "1b", 0, 0, 0.5], ["H", "1c", "1/3", "2/3", 0], ["H", "1f", "2/3", "1/3", 0.5], ["I", "2h", "1/3", "2/3", 0.3637], ["I", "2i", "2/3", "1/3", 0.1377]], "relaxed_in": "r²SCAN+rVV10", "starting_structure": "a calculated one from the Open Quantum Materials Database"}, "ground_state": {"method": "r²SCAN+rVV10", "program": "dft", "energy_above_hull_meV_per_atom": 0}, "notes_on_the_results": {"notes": ["By their coarse meshes of k-points, the list's energies can be several meV off.", "Spins are opposed in 2/3 of the Gd–Gd pairs at 4.00 Å.", "This is the lowest state found from eight collinear starts. The list's distances and energies, per Gd, are from rougher runs with fewer k-points, on the structure relaxed from parallel spins. With the full k-points, and relaxed only where that promised a gain, this state lies 2.1 meV per Gd below parallel spins. Relaxing this order promised next to no gain, so its structure is the one to which the parallel start relaxed.", "The ground state's band edges weren't searched for again with spin–orbit coupling, so its gap with that may be too wide."]}}